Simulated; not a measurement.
{"formula": "MnRh5In4", "space_group": "P4/mmm", "property": "magnetic moments under pressure", "method": {"name": "r²SCAN, from cells of slightly less and more volume with the shape and atoms relaxed, at 0 K", "program": "dft", "known_error": "In our tests of r²SCAN on three strongly magnetic metals, the net moment's fall with pressure was within 12% of the measured one in two of them, but three times too small in YFe₂, and in 29 crystals whose d ln m/d ln V was 1 or more, another meta-GGA found no magnetic order in half, and typically differed by a factor of two in the rest."}, "notes": ["The remaining notes are on the crystal's structure and ground state.", "r²SCAN can give a metal moments that are too large, or that the real one lacks, and can choose the wrong order."], "values": {"log_moment_slope_with_log_volume": 0.27, "hydrostatic_bulk_modulus_GPa": 171}, "structure": {"cell": {"a": 3.179, "c": 15.816}, "sites": [["Mn", "1a", 0, 0, 0], ["Rh", "1d", 0.5, 0.5, 0.5], ["Rh", "2h", 0.5, 0.5, 0.0937], ["Rh", "2h", 0.5, 0.5, 0.2967], ["In", "2g", 0, 0, 0.192], ["In", "2g", 0, 0, 0.3976]], "relaxed_in": "r²SCAN", "starting_structure": "a calculated one from the Alexandria database"}, "ground_state": {"method": "r²SCAN", "program": "dft", "energy_above_hull_meV_per_atom": 17, "magnetic_order": "ferromagnetic"}, "notes_on_the_results": {"notes": ["With 2% less and more volume (steps of 0.02 in ln V), and the shape and atoms relaxed, in the same magnetic order, the pressure changes by +3.60 and −3.26 GPa, which is a bulk modulus of 171 GPa. Each 1% of volume changes a by 0.34% and c by 0.32%.", "The integral of the spin density's size, which is 0.51 μB per atom, changes by −0.54% when squeezed and by +0.54% when stretched, so d ln m/d ln V is 0.27. The net moment changes by −0.016 and +0.016 μB per formula unit."]}, "run_times": {"this_property": ["r²SCAN relaxation in a fixed cell, 7 runs (10 atoms, 576 k-points, spin-polarised): from 16 s (2 steps) to 29 s (3 steps) on 16 vCPUs (AMD EPYC), summing to 2.6 min."]}}